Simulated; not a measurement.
{"formula": "Zr4CoAl", "space_group": "P4/mcc", "property": "relaxed structure and formation energy", "method": {"name": "r²SCAN", "program": "dft", "known_error": "On magnetic metals in our tests, it missed measured formation enthalpies by 0.08 eV per atom and volumes by 2% on average. Its competing phases and elements may have used any of our builds. Put on one zero, their energies agreed within 0.13 meV per atom in nine of ten, but about one magnetic run in fifty ended in another state."}, "notes": ["A learned potential took the relaxation's first steps, and DFT finished it. No distortion of lower symmetry was looked for, except any that an order of spins or orbitals brings, so the crystal may be unstable against one.", "The hull is built from a list of measured and predicted phases of these elements, in the same method. Most of those were relaxed by a learned potential and then loosely by DFT, which in a few left the potential's cell as it was.", "In our tests the cohesive energies of 22 transition metals missed by 0.4 eV per atom on average, and a compound carries its elements' errors in proportion.", "The states at the Fermi level are averaged over about 0.1 eV.", "The formation energy is relative to ω-Zr (lower in r²SCAN than its usual form), ferromagnetic fcc Co (lower in r²SCAN than its usual form) and fcc Al.", "Our list of phases has no other structure of this formula, so none was compared.", "r²SCAN puts the magnetic metals Cr, Fe and Co too low in energy beside many of their compounds, so one that has been made can seem unstable, most of all where that element is among its competing phases. In our tests, the formation energies of CoSb, Co₂P, Zr₂Co, HfCo₂, FeGe, FeSi and Cr₃Si lay about 0.1 to 0.2 eV per atom above measured ones, but those of Pt's alloys with Cr or Fe (CrPt₃, FePt, FePt₃ and Fe₃Pt) lay about as far below."], "caution": "Some of these results are doubtful; see the notes after them.", "values": {"formation_energy_eV_per_atom": -0.24, "energy_above_hull_meV_per_atom": 72, "cohesive_energy_eV_per_atom": 5.42, "band_gap_eV": 0.0, "states_at_fermi_level_per_eV_per_atom": 1.1, "unenhanced_sommerfeld_coefficient_mJ_per_K2_per_mol_of_atoms": 2.58, "density_g_per_cm3": 6.31, "volume_Å3_per_atom": 19.78, "magnetic_order": "antiferromagnetic", "kind_of_order_is_decided_in_this_method": true, "net_moment_μB_per_formula_unit": 0.0, "dimensions_of_bonding": 3, "is_polar": false, "nearest_neighbours_Å": {"Zr–Co": 2.71, "Al–Al": 2.72}, "neighbours": {"Zr": "2 Co at 2.71 Å, 2 Al at 2.94 Å and 11 Zr at 3.05 to 3.69 Å", "Co": "8 Zr at 2.71 Å and 2 Co at 2.72 Å", "Al": "2 Al at 2.72 Å and 8 Zr at 2.94 Å"}, "lowest_mixture_of_other_formulas": [{"formula": "Zr3Al", "space_group": "Pm-3m", "share_of_atoms": 0.667, "formation_energy_eV_per_atom": -0.309, "structure_is_from": "the Materials Project"}, {"formula": "ZrCo", "space_group": "Pm-3m", "share_of_atoms": 0.333, "formation_energy_eV_per_atom": -0.318, "structure_is_from": "the Materials Project"}], "energy_above_that_mixture_meV_per_atom": 72}, "structure": {"cell": {"a": 6.602, "c": 5.447}, "sites": [["Zr", "8m", 0.1474, 0.3222, 0], ["Co", "2a", 0, 0, 0.25], ["Al", "2c", 0.5, 0.5, 0.25]], "relaxed_in": "r²SCAN", "before_relaxation": {"source": "a calculated one from the Alexandria database", "space_group": "P4/mcc", "cell": {"a": 6.634, "c": 5.411}, "sites": [["Zr", "8m", 0.1481, 0.324, 0], ["Co", "2a", 0, 0, 0.25], ["Al", "2c", 0.5, 0.5, 0.25]]}}, "notes_on_the_results": {"notes": ["In a separate calculation of its elastic constants at 0 K, a strain lowered the structure's energy, so it came out mechanically unstable. These values are for it undistorted.", "DFT often gives a metal weak moments that the real one lacks, so this one's may not be real."]}, "run_times": {"relaxation_and_ground_state": ["The learned potential PET-OMat, first guess at the structure, which DFT may not use (12 atoms): 8 s on 4 vCPUs (Intel Xeon).", "r²SCAN single point, 6 runs (12 atoms): from 17 s (180 k-points, light settings) to 67 s (200 k-points, spin-polarised, light settings) on 4 vCPUs (Intel Xeon), summing to 4.5 min.", "r²SCAN single point, 9 runs (spin-polarised): from 17 s (24 atoms, 180 k-points) to 65 s (24 atoms, 90 k-points, light settings) on 16 vCPUs, summing to 5.7 min.", "r²SCAN relaxation, 2 runs (12 atoms, 160 k-points, spin-polarised): 18 s (6 steps) and 38 s (5 steps) on 16 vCPUs.", "r²SCAN single point (12 atoms, 180 k-points, spin-polarised, light settings): 4.3 min on 4 vCPUs (Intel Xeon).", "r²SCAN single point with band energies (24 atoms, 180 k-points, bands at 58 k-points, spin-polarised): 55 s on 16 vCPUs (AMD EPYC).", "Together these used 2.6 vCPU-hours."]}}